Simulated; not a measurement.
{"material": "amorphous SiO₂/largely crystalline HfO₂ with an oxide layer of Mg, at 3.6×10¹⁴ cations/cm²", "family": "thinner and thicker dipole layers between amorphous silica and largely crystalline hafnia", "design": {"dopant": "Mg", "codopant": null, "share": 50, "cations": 4}, "added_cations_1e14_per_cm2": {"Mg": 3.63}, "method": "Learned potentials made this structure. NEP89 quenched the two films, and PET-MAD relaxed them, and then, with every mass set to 25 u, melted the middle of the stack at 5000 K, held it at 3200 K for 4.5 ps, cooled it to 1400 K in 9 ps and then to 100 K, and relaxed it. r²SCAN at 500 eV (PAW, Γ point, dipole correction) then relaxed it for up to 12 steps, towards 0.12 eV/Å. Atoms tagged 0 stayed where the potentials put them, and those tagged 2 moved as one body. The undoped stacks' and crystalline oxides' values were calculated beforehand in the DFT code, with the same PAW files. A threshold shift is the vacuum step of a blank, which is the same stack with a layer of HfO₂, less this stack's. The blank's layer has as many cations as this one. What HSE06 adds to the blank is taken from a blank with eight. No cell was tested for whether bonds still join the silica to the hafnia.", "check_against_measurements": "At this dose the method failed its check. With La, Al and Y, mean shifts from the blank were 0.165 V off, where predicting no shift gives 0.166, though the three came out in the measured order. From the stack with no layer, which wasn't the check's zero, they were 0.05 V off. The measured values were interpolated or scaled from other doses, and the other elements and quantities are unchecked at this one. Measured with Mg alone, in other stacks: −0.2 V (Ritzenthaler et al., ICICDT 2015) and −0.5 V (Sato et al., VLSI Symposium 2008), both at unknown doses.", "limits": "There is no silicon channel, gate metal or fixed charge, and the layer was put at the interface by hand. The potentials have no explicit long-range electrostatics. PET-MAD's energies favour large dipoles more than r²SCAN's do, so it probably exaggerates differences between layers. The slab's free faces can set its gap. The melt's height is fixed by an assumed volume for each oxide, which the added thickness mostly repeats.", "note": "This is one small glass. Its step scatters from glass to glass by 0.6 to 1.2 V, depending on the layer, so only the mean of many is a prediction. A state's shares are as the DFT code divides it among the atoms, and another division would give other shares.", "zero_of_the_shifts": "The blank only adds HfO₂ to HfO₂, which should shift nothing, yet its vacuum step lies 0.21 ± 0.05 V from that of the stack with no layer, for an unknown cause. So the zero of these shifts is unsure by about that much, and those from the blank were mostly more negative than the measured ones.", "threshold_shift_of_all_cells_V": {"mean": -0.235, "standard_error": 0.078, "cells": 127, "mean_from_the_stack_with_no_layer": -0.021}, "r2SCAN": {"vacuum_step_hafnia_less_silica_eV": -0.785, "slab_gap_eV": 4.363, "highest_filled_state_shares": {"O": 0.94, "Si": 0.04, "Hf": 0.0, "Mg": 0.02}, "lowest_empty_state_shares": {"O": 0.39, "Si": 0.0, "Hf": 0.61, "Mg": 0.0}, "threshold_shift_V": -0.403, "largest_force_left_eV_per_angstrom": 0.075, "dopants": {"Mg": {"effective_coordination_number": 3.81, "oxygen_bond_angstrom": 1.989, "share_of_its_oxygens_on_Si": 1.0, "share_of_its_oxygens_on_Hf": 0.33}}, "Si_O_Si_bridges": 38, "oxygens_on_one_Si": 19, "O_O_bonds": 0}, "structure_from_the_learned_potentials": {"cell_angstrom": [10.5, 10.5, 28.0], "elements": "O O O O O O Si O O O O O Si Si O O Si O O Si O O Si Si O O O Si O Si Si O O O O O Si O O O Si O O Si Si Si O Si Si Si Si Si O O Si Si O O O O O Si O O Si O O O O O O O Hf O Hf Hf O Hf Hf Hf O Hf O O O O O O O Hf Hf O Hf Hf O O O O Hf O O O Hf O O O O Hf O O O O O Hf O O O Hf Hf Hf O Hf O O O Hf Hf O O O O O O O O O O Hf Hf O O O Hf O O Mg O Mg Mg O Mg O", "tags": "11011101000011110100001111110101011001101010001011111001111110011000000121112121222212212121211121221121211211122111211112222122112212222121112211111111", "positions_angstrom": [[4.372, 3.887, 12.908], [1.4, 3.929, 18.155], [5.738, 10.232, 6.546], [8.505, 4.194, 11.582], [10.417, 1.535, 16.818], [4.602, 1.099, 11.023], [6.43, 6.566, 7.774], [2.342, 4.103, 11.29], [1.25, 0.537, 7.659], [0.655, 1.933, 5.539], [3.642, 8.702, 6.984], [6.142, 5.999, 9.296], [7.939, 2.519, 14.627], [5.106, 6.785, 10.264], [10.084, 1.1, 9.253], [8.34, 6.404, 12.886], [0.728, 7.141, 8.175], [2.639, 9.979, 10.643], [9.621, 7.134, 5.629], [8.644, 1.46, 8.514], [10.139, 5.967, 7.933], [3.02, 0.403, 5.866], [4.434, 1.176, 15.942], [0.618, 9.076, 14.007], [8.697, 3.864, 14.147], [2.239, 9.44, 13.903], [8.722, 8.801, 14.333], [1.613, 2.678, 11.356], [0.461, 9.756, 5.434], [7.979, 7.368, 14.179], [0.999, 1.764, 8.696], [4.406, 5.734, 11.219], [2.16, 6.698, 7.523], [0.908, 7.445, 9.726], [6.368, 7.721, 13.876], [4.944, 6.432, 7.06], [1.363, 0.512, 6.043], [8.134, 2.658, 9.487], [0.124, 5.169, 12.986], [7.773, 0.113, 8.287], [3.535, 0.599, 9.941], [8.379, 9.39, 6.117], [8.594, 1.076, 14.277], [7.14, 9.61, 7.174], [4.124, 10.233, 6.924], [3.674, 7.267, 7.695], [4.423, 9.096, 13.029], [10.28, 2.947, 6.524], [3.419, 4.936, 12.157], [9.016, 4.93, 12.933], [1.198, 5.928, 13.92], [5.034, 3.336, 14.258], [8.342, 1.502, 11.721], [0.056, 8.493, 7.58], [9.87, 8.713, 6.127], [5.911, 8.668, 12.586], [1.494, 5.11, 15.269], [2.637, 6.002, 13.117], [4.089, 2.032, 14.586], [1.97, 1.666, 12.47], [3.085, 1.343, 16.888], [9.252, 5.818, 6.576], [8.962, 2.128, 7.062], [5.86, 7.881, 11.164], [8.928, 2.769, 10.942], [9.746, 4.379, 5.933], [3.961, 7.389, 9.29], [6.796, 8.162, 7.838], [7.65, 5.815, 6.982], [4.055, 0.388, 8.417], [0.745, 3.134, 7.839], [6.849, 9.947, 12.398], [5.077, 6.713, 21.036], [8.502, 1.702, 18.912], [3.719, 8.617, 14.975], [8.426, 5.92, 17.248], [5.077, 2.829, 22.51], [6.629, 8.571, 18.393], [3.327, 4.125, 22.14], [1.356, 0.102, 17.244], [1.577, 2.83, 22.512], [6.828, 9.376, 22.137], [10.327, 0.346, 20.751], [6.827, 2.875, 20.555], [7.97, 2.3, 16.245], [5.08, 8.081, 22.507], [5.077, 0.021, 22.562], [6.467, 2.58, 13.812], [3.325, 2.874, 20.555], [1.82, 5.554, 17.149], [3.327, 9.375, 22.137], [8.562, 7.255, 18.835], [6.825, 4.125, 22.14], [10.242, 2.729, 18.42], [5.589, 2.008, 16.624], [3.61, 6.958, 16.421], [3.327, 0.347, 20.748], [5.254, 4.558, 15.273], [8.575, 6.711, 21.038], [10.331, 8.126, 20.551], [10.008, 9.621, 17.589], [5.063, 2.024, 18.992], [10.328, 9.373, 22.138], [1.67, 9.366, 18.841], [3.328, 5.598, 20.75], [10.46, 6.55, 17.134], [6.705, 4.591, 17.765], [1.577, 6.711, 21.035], [7.453, 9.934, 17.235], [6.622, 7.169, 16.964], [9.186, 4.239, 17.906], [8.578, 8.08, 22.508], [8.577, 0.022, 22.566], [6.844, 2.614, 18.098], [4.915, 9.515, 18.449], [2.585, 9.144, 16.566], [10.328, 2.873, 20.558], [8.919, 0.2, 16.137], [0.05, 8.023, 18.519], [3.237, 2.745, 18.45], [8.341, 6.319, 15.343], [5.078, 1.462, 21.037], [3.328, 8.124, 20.553], [1.577, 5.271, 22.563], [5.077, 5.271, 22.564], [5.2, 5.689, 16.959], [1.577, 1.461, 21.039], [8.578, 2.83, 22.512], [4.768, 10.158, 15.528], [3.695, 4.529, 17.652], [8.574, 5.271, 22.566], [6.826, 5.597, 20.75], [1.806, 6.819, 18.84], [6.831, 8.126, 20.552], [1.577, 8.08, 22.506], [6.83, 0.349, 20.749], [1.578, 0.021, 22.565], [3.394, 8.294, 18.397], [10.326, 4.125, 22.141], [0.067, 9.436, 12.503], [4.948, 6.885, 18.865], [1.559, 1.54, 18.912], [8.579, 1.463, 21.04], [10.325, 5.598, 20.752], [0.076, 2.894, 10.916], [6.37, 1.274, 11.94], [0.267, 10.04, 15.274], [1.037, 8.903, 10.849], [8.749, 10.281, 12.807], [2.231, 1.902, 9.796], [3.148, 0.135, 12.567], [0.75, 7.45, 14.269]]}, "structure_after_r2SCAN": {"cell_angstrom": [10.5, 10.5, 28.0], "elements": "O O O O O O Si O O O O O Si Si O O Si O O Si O O Si Si O O O Si O Si Si O O O O O Si O O O Si O O Si Si Si O Si Si Si Si Si O O Si Si O O O O O Si O O Si O O O O O O O Hf O Hf Hf O Hf Hf Hf O Hf O O O O O O O Hf Hf O Hf Hf O O O O Hf O O O Hf O O O O Hf O O O O O Hf O O O Hf Hf Hf O Hf O O O Hf Hf O O O O O O O O O O Hf Hf O O O Hf O O Mg O Mg Mg O Mg O", "tags": "11011101000011110100001111110101011001101010001011111001111110011000000121112121222212212121211121221121211211122111211112222122112212222121112211111111", "positions_angstrom": [[4.352, 3.886, 12.88], [1.105, 3.502, 18.069], [5.738, 10.232, 6.546], [8.368, 4.032, 11.76], [9.994, 1.095, 16.936], [4.546, 0.98, 11.06], [6.43, 6.566, 7.774], [2.206, 3.903, 11.4], [1.25, 0.537, 7.659], [0.655, 1.933, 5.539], [3.642, 8.702, 6.984], [6.142, 5.999, 9.296], [7.696, 2.279, 14.737], [5.021, 6.66, 10.266], [10.084, 1.097, 9.23], [8.23, 6.246, 13.077], [0.728, 7.141, 8.175], [2.601, 9.868, 10.623], [9.621, 7.134, 5.629], [8.644, 1.46, 8.514], [10.139, 5.967, 7.933], [3.02, 0.403, 5.866], [4.053, 1.18, 15.937], [0.627, 8.883, 14.026], [8.46, 3.664, 14.339], [2.236, 9.156, 13.892], [8.436, 8.648, 14.602], [1.486, 2.484, 11.441], [0.461, 9.756, 5.434], [7.791, 7.172, 14.37], [0.999, 1.764, 8.696], [4.172, 5.551, 11.026], [2.16, 6.698, 7.523], [0.892, 7.402, 9.728], [6.197, 7.541, 13.997], [4.944, 6.432, 7.06], [1.363, 0.512, 6.043], [8.116, 2.618, 9.526], [-0.029, 4.921, 13.186], [7.773, 0.113, 8.287], [3.493, 0.508, 9.95], [8.379, 9.39, 6.117], [8.439, 0.897, 14.352], [7.14, 9.61, 7.174], [4.124, 10.233, 6.924], [3.674, 7.267, 7.695], [4.451, 9.112, 13.146], [10.28, 2.947, 6.524], [3.293, 4.828, 12.13], [8.856, 4.74, 13.14], [1.102, 5.763, 13.98], [4.896, 3.239, 14.235], [8.234, 1.347, 11.728], [0.056, 8.493, 7.58], [9.87, 8.713, 6.127], [5.856, 8.506, 12.678], [1.501, 4.98, 15.319], [2.482, 5.88, 13.077], [3.86, 2.002, 14.538], [1.831, 1.412, 12.499], [2.625, 1.18, 16.752], [9.252, 5.818, 6.576], [8.962, 2.128, 7.062], [5.713, 7.641, 11.321], [8.815, 2.661, 11.029], [9.746, 4.379, 5.933], [3.961, 7.389, 9.29], [6.796, 8.162, 7.838], [7.65, 5.815, 6.982], [4.055, 0.388, 8.417], [0.745, 3.134, 7.839], [6.879, 9.702, 12.399], [4.815, 6.4, 21.112], [8.2, 1.371, 19.021], [3.729, 8.532, 15.111], [8.144, 5.554, 17.375], [4.814, 2.516, 22.586], [6.377, 8.232, 18.506], [3.064, 3.812, 22.216], [1.074, -0.214, 17.251], [1.315, 2.517, 22.588], [6.566, 9.063, 22.213], [10.065, 0.033, 20.827], [6.564, 2.562, 20.631], [7.419, 1.952, 16.303], [4.817, 7.768, 22.583], [4.814, -0.292, 22.638], [6.276, 2.367, 13.823], [3.062, 2.561, 20.631], [1.54, 5.186, 17.266], [3.065, 9.062, 22.213], [8.305, 6.896, 18.936], [6.562, 3.812, 22.216], [9.959, 2.334, 18.491], [4.89, 2.175, 16.871], [3.553, 6.843, 16.495], [3.065, 0.034, 20.824], [5.139, 4.401, 15.307], [8.312, 6.398, 21.114], [10.068, 7.813, 20.627], [9.806, 9.071, 17.388], [4.823, 1.594, 19.104], [10.065, 9.06, 22.214], [1.377, 9.02, 18.826], [3.066, 5.285, 20.826], [10.183, 6.094, 17.29], [6.414, 4.32, 17.95], [1.314, 6.398, 21.111], [7.235, 9.587, 17.36], [6.39, 6.847, 17.07], [8.84, 3.783, 17.905], [8.315, 7.767, 22.584], [8.314, -0.291, 22.642], [6.564, 2.334, 18.209], [4.677, 9.204, 18.499], [2.471, 8.987, 16.582], [10.065, 2.56, 20.634], [8.635, -0.298, 16.1], [-0.205, 7.653, 18.579], [3.064, 2.407, 18.433], [8.152, 6.109, 15.505], [4.816, 1.149, 21.113], [3.066, 7.812, 20.629], [1.314, 4.958, 22.639], [4.814, 4.958, 22.64], [4.937, 5.408, 17.068], [1.314, 1.148, 21.115], [8.316, 2.518, 22.588], [4.614, 10.212, 15.611], [3.404, 4.316, 17.825], [8.311, 4.958, 22.642], [6.563, 5.284, 20.826], [1.572, 6.495, 18.896], [6.568, 7.813, 20.628], [1.314, 7.767, 22.582], [6.567, 0.036, 20.825], [1.315, -0.292, 22.641], [3.16, 8.004, 18.441], [10.064, 3.812, 22.217], [-0.025, 9.236, 12.563], [4.704, 6.602, 18.962], [1.34, 1.196, 18.952], [8.316, 1.15, 21.116], [10.062, 5.285, 20.828], [-0.043, 2.754, 11.038], [6.29, 1.048, 12.005], [0.183, 9.864, 15.222], [0.997, 8.808, 10.9], [8.728, 10.191, 12.834], [2.174, 1.813, 9.848], [3.107, -0.03, 12.582], [0.574, 7.263, 14.31]]}, "run_times": ["melt and quench of 2 cells with the learned potential PET-MAD, 64 runs (152 atoms): 2,771 to 5,399 s each on 4 vCPUs (AMD EPYC, Intel Xeon).", "r²SCAN relaxation, 128 runs (152 atoms): 72 to 537 s each on 16 vCPUs (AMD EPYC, Intel Xeon).", "HSE06 single point, 4 runs (152 atoms): 340 to 747 s each on 16 vCPUs (AMD EPYC, Intel Xeon)."]}